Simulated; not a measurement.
{"formula": "Ti3TaFe2", "space_group": "P4/mmm", "property": "orbital make-up of the electronic states", "method": {"name": "r²SCAN, with Löwdin's projections of the states", "program": "our DFT code", "known_error": "In our tests on 61 crystals, our DFT code and VASP agreed within 0.05 eV on a centre and 1 point on a share nine times in ten, but another choice of orbitals often changes a share by 10 to 60% of itself, and typically moves a centre by 0.1 eV, or by 0.3 for an early metal's d and 0.7 for a metal's p."}, "notes": ["Our DFT code projects the states on free atoms' orbitals, made orthogonal by Löwdin's method, and our own script averages over energy, so counts and shares are approximate.", "A shell's centre is the mean energy of the middle 80% of its filled states, over all its element's atoms, and its marks are the means around their 10% and 90% points. Its count includes its share of the bonds, so a formally empty shell has one too.", "Energies are from the Fermi level, and states are counted down to −12 eV, or −17 for Ti 3d and Ta 5d. A shell may have gaps between its marks, so its centre is a mean and needn't be a level. Weight in a distant band can pull a mark far out, and the centre too.", "Densities of states are of both spins, and are converged to about 5%, except beside narrow peaks and in dips. Those at the Fermi level are averaged over about 0.1 eV, so beside a steep edge they take in its tail.", "The rest of the states lies in shells that aren't named, such as most elements' outer s, or in no orbital, as between the atoms. Most metals' empty p shells aren't projected on, so their neighbours' counts and shares take in part of that weight.", "These states are calculated without spin–orbit coupling, which would split Ta 5d.", "The remaining notes are on the crystal's structure and ground state.", "r²SCAN puts the magnetic metals Cr, Fe and Co too low in energy beside many of their compounds, so one that has been made can seem unstable, most of all where that element is among its competing phases.", "r²SCAN can give a metal moments that are too large, or that the real one lacks, and can choose the wrong order."], "caution": "The crystal's structure or ground state is in some doubt; see the notes after the results.", "values": {"filled_shells": {"Ti 3d": {"electrons_per_atom": 2.9, "centre_eV": -1.96, "lower_mark_eV": -3.6, "upper_mark_eV": -0.5}, "Ta 5d": {"electrons_per_atom": 4.2, "centre_eV": -1.79, "lower_mark_eV": -3.5, "upper_mark_eV": -0.5}, "Fe 3d": {"electrons_per_atom": 7.0, "centre_eV": -1.89, "lower_mark_eV": -3.2, "upper_mark_eV": -0.8}}, "states_at_the_fermi_level_per_eV_per_atom": 0.67, "mean_states_per_eV_per_atom_in_ranges_from_the_fermi_level": {"−1.5 to 0 eV": 1.23, "−0.3 to 0 eV": 0.64, "0 to 0.3 eV": 0.72, "0 to 1.5 eV": 0.95}, "shares_at_the_fermi_level_percent": {"Ti 3d": 46, "Fe 3d": 22, "Ta 5d": 16, "the rest": 16}, "states_at_the_fermi_level_per_eV_per_atom_of_its_element": {"Ti 3d": 0.62, "Ta 5d": 0.64, "Fe 3d": 0.43}}, "structure": {"cell": {"a": 2.983, "c": 9.797}, "sites": [["Ti", "1a", 0, 0, 0], ["Ti", "2g", 0, 0, 0.2973], ["Ta", "1d", 0.5, 0.5, 0.5], ["Fe", "2h", 0.5, 0.5, 0.152]], "relaxed_in": "r²SCAN", "starting_structure": "a calculated one from the Alexandria database"}, "ground_state": {"method": "r²SCAN", "program": "our DFT code", "energy_above_hull_meV_per_atom": 40, "magnetic_order": "ferrimagnetic", "kind_of_order_is_decided_in_this_method": false}, "notes_on_the_results": {"notes": ["Within 1.5 eV of the Fermi level the density of states, per eV and atom and averaged over about 0.1 eV, is highest (2.16) at the lower end of that range. Within 1.5 eV of the Fermi level it is lowest (0.62) at −0.10 eV.", "The remaining notes are on the crystal's structure and ground state.", "The magnetic order is undecided, since the lowest states are too close to rank with confidence."]}, "run_times": {"this_property": ["Our DFT code, r²SCAN single point with density of states (6 atoms, 576 k-points, 3,388-point k-mesh for the density of states, spin-polarised): 29 s on 16 vCPUs (AMD EPYC)."]}}